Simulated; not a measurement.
{"formula": "KMgIrH6", "space_group": "P312", "property": "refractive index and optical absorption", "method": {"name": "r²SCAN with spin–orbit coupling, by independent particles, with the shift that would give HSE06's gap without the coupling, and without excitons, local fields or phonons", "program": "dft", "known_error": "In our tests it missed 15 measured gaps of compounds of Tl, Pb or Bi by 0.4 eV on average, mostly too low, and eight refractive indices were 4% too high."}, "notes": ["Each transition is smeared by 0.1 eV, which limits how well an onset is placed.", "If this gap lies between the filled and the empty d levels of Ir, excitations within that shell can absorb light far below it.", "The onsets share the error of HSE06's gap. In our tests on nine compounds of Pd, Pt or Ir without moments, none an oxide, fluoride or chloride, HSE06 missed the measured gap by 0.3 eV on average, either way.", "The remaining notes are on the crystal's structure and ground state.", "The gap in r²SCAN is typically 20 to 30% too narrow, by our tests.", "With spin–orbit coupling a gap in r²SCAN is usually too narrow, so it needn't be nearer the real one than the gap without."], "values": {"refractive_index_at_long_wavelengths": 1.81, "electronic_permittivity": 3.27, "refractive_index_at_589_nm": 1.85, "refractive_index_at_589_nm_by_polarisation": {"across c": 1.87, "along c": 1.8}, "birefringence_at_long_wavelengths": 0.056, "birefringence_at_589_nm": 0.065, "abbe_number": 31, "onset_of_direct_absorption_at_1_per_μm_eV": 4.52, "onset_above_band_gap_eV": 0.39, "onset_of_direct_absorption_at_10_per_μm_eV": 5.88, "direct_absorption_at_589_nm_per_μm": 0, "efficiency_of_an_ideal_solar_cell_0.5_μm_thick_by_direct_absorption_percent": 0.0}, "structure": {"cell": {"a": 4.764, "c": 5.791}, "sites": [["K", "1a", 0, 0, 0], ["Mg", "1d", "1/3", "2/3", 0.5], ["Ir", "1f", "2/3", "1/3", 0.5], ["H", "6l", 0.3876, 0.0612, 0.6756]], "relaxed_in": "r²SCAN", "starting_structure": "a calculated one from the Alexandria database"}, "ground_state": {"method": "r²SCAN", "program": "dft", "energy_above_hull_meV_per_atom": 0, "magnetic_order": "none"}, "notes_on_the_results": {"notes": ["Every transition is moved up by 0.96 eV, which without the coupling would make the least direct gap 4.68 eV, as in HSE06. The coupling narrows r²SCAN's least direct gap by 0.40 eV, to 3.31 eV, which the shift makes 4.27 eV. It narrows r²SCAN's band gap by 0.39 eV, and the same change turns the 4.51 eV in HSE06 into 4.12 eV.", "Some polarisation reaches 1 per μm at 4.48 eV, and at 5.08 eV all of them do, a spread of 0.60 eV. By axis, it is first reached at 4.48 eV across c and 5.08 eV along c.", "Up to 11 eV, the mean ε₂, smoothed by 0.1 eV, has a peak of 6.8 at 7.8 eV.", "Without the coupling, by the same functional and shift, absorption would reach 1 per μm at 4.81 eV, which is 0.30 eV above its band gap of 4.51 eV; the spread between polarisations would be 0.38 eV; the index at 589 nm would be 1.85; the Abbe number would be 30.9; a film's efficiency would be 0.0%.", "HSE06's own gap with the coupling is 4.25 eV, where this spectrum takes 4.12."]}, "run_times": {"this_property": ["r²SCAN single point (9 atoms, 81 k-points): 6 s on 4 vCPUs (Intel Xeon).", "HSE06 single point with band energies (9 atoms, 4×4×4 k-mesh, bands at 3 k-points): 13 s on 16 vCPUs (Intel Xeon).", "r²SCAN+SOC single point with band energies (9 atoms, 81 k-points, with a search for the band edges over many further k-points): 5 s on 16 vCPUs (Intel Xeon).", "r²SCAN+SOC single point with independent-particle optics (9 atoms, 180 k-points, 22,500-point k-mesh for the optics, 104 bands): 8.4 min on 16 vCPUs (Intel Xeon).", "r²SCAN single point with independent-particle optics (9 atoms, 180 k-points, 22,500-point k-mesh for the optics, 52 bands): 74 s on 16 vCPUs (Intel Xeon).", "r²SCAN single point with independent-particle optics (9 atoms, 180 k-points, 52 bands, k·p interpolation between the k-points): 23 s on 4 vCPUs (Intel Xeon).", "Together these used 2.7 vCPU-hours."]}}